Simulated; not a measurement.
{"formula": "IrPtB", "space_group": "Fdd2", "property": "optical response and colour of a metal", "method": {"name": "r²SCAN", "program": "dft", "known_error": "In our tests on 21 metals, its reflectance near 633 nm missed the measured one by 4 percentage points in the median, but by 19 to 28 in copper, TiN and AuAl₂, and in an earlier test by 38 in VN."}, "notes": ["The spectrum is that of independent particles, without local fields or spin–orbit coupling. The free electrons' damping isn't calculated, but taken as 0.1 eV. The transitions between bands are smeared by 0.1 eV, and their lifetimes, which would smooth peaks and dips, are left out.", "A reflectance is a flat surface's at normal incidence, and the colour is that of its mirror reflection in daylight. They and ε are means over polarisations. The film is free-standing and has that mean ε, and the sunlight is AM1.5G. The sphere is far smaller than the wavelength, and a value for a range is a mean over photon energy.", "The lowest plasmon is taken as the first energy at which ε₁ rises through zero with an ε₂ under 2, or under 5 if that zero is sharp."], "caution": "The crystal's structure or ground state is in some doubt; see the notes after the results.", "structure": {"cell": {"a": 8.666, "b": 10.342, "c": 6.696}, "sites": [["Ir", "16b", 0.0147, 0.1305, 0], ["Pt", "16b", 0.0722, 0.1188, 0.5775], ["B", "16b", 0.0541, 0.2306, 0.2744]], "relaxed_in": "r²SCAN", "starting_structure": "a calculated one from the Alexandria database"}, "values": {"unscreened_plasma_energy_of_free_electrons_eV": 3.93, "least_unscreened_plasma_energy_over_polarisations_eV": 2.75, "polarisation_of_plasmon_and_onset": "along a", "lowest_plasmon_eV": null, "interband_onset_eV": null, "reflectance_percent": {"450 nm": 50, "550 nm": 50, "633 nm": 53, "650 nm": 54}, "permittivity_at_633_nm": {"ε1": -1.0, "ε2": 18}, "interband_ε2": {"0.5 eV": 88, "0.75 eV": 78, "1 eV": 46, "1.25 eV": 31, "1.5 eV": 23, "2 eV": 17, "3 eV": 13, "5 eV": 10}, "plasmonic_quality_−ε1/ε2_at_633_nm": 0.06, "colour_CIELAB": {"L*": 77, "a*": 1, "b*": 1, "C*": 2}, "sunlight_absorbed_by_an_opaque_piece_percent": 40, "daylight_through_a_10_nm_film_percent": 25, "width_of_hyperbolic_range_eV": 0.0, "absorption_of_a_small_sphere_in_water_um2_per_um3": {"400 to 700 nm": 16, "700 to 1350 nm": 5.0}, "mean_interband_ε2_from_800_to_2500_nm": 51}, "ground_state": {"method": "r²SCAN", "program": "dft", "energy_above_hull_meV_per_atom": 40, "magnetic_order": "none"}, "notes_on_the_results": {"notes": ["The free electrons' plasma energy is 3.93 eV (4.5 along a, 2.8 along b and 4.3 along c). The plasmon is given for light polarised along a, where the crystal conducts best. That polarisation's ε₁ first rises through zero at 2.12 eV, but with an ε₂ of 15 that is too damped to count as a plasmon. That polarisation has no plasmon up to 24 eV.", "For light polarised along a, the ε₂ of the transitions between bands is already over 1 at 0.3 eV, the lowest energy that is looked at, so no onset is given.", "At 633 nm, by axis, ε is −1.8 + 15i along a, −2.6 + 21i along b and 1.3 + 18i along c. Depending on the polarisation, it reflects 51% along a, 57% along b and 50% along c, a contrast of 7 points.", "The absorption of a small sphere of it in water has no strong, clear peak between 0.5 and 5 eV, but rises to 45 μm² per μm³ by 5 eV. The sphere's plasmon needs ε₁ near −3.5 and a small ε₂.", "From 2.49 eV to 3.29 eV, ε₁ is negative for one polarisation and positive for another, and that is the widest of several such stretches. But to count as hyperbolic it has to be larger in size than ε₂ in both, and no such range is 0.05 eV wide. Within that stretch it comes nearest at 2.92 eV, where ε is 1.7 + 13i along a, 0.44 + 13i along b and −2.0 + 14i along c.", "The remaining notes are on the crystal's structure and ground state.", "The crystal lies 40 meV per atom above another structure of this formula, one from our own calculations in space group Fddd."]}, "run_times": {"this_property": ["r²SCAN single point with independent-particle optics (12 atoms, 8×8×8 k-mesh, 166 bands, k·p interpolation between the k-points): 2.7 min on 4 vCPUs (AMD EPYC)."]}}